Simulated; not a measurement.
{"formula": "MgBe2Se3", "space_group": "Cc", "property": "Seebeck coefficient against doping and temperature", "of": {"carriers": "electrons"}, "method": {"name": "Boltzmann equation at a constant relaxation time, on HSE06's bands with spin–orbit coupling, as our own script fitted them to its levels and r²SCAN's", "program": "The DFT code and BoltzTraP2 26.3.1", "known_error": "In our only tests with gaps over 1 eV in r²SCAN, on three oxides and TiCoSb, whose gaps reach 2.2 eV, it fell short of all 14 measured coefficients, typically by a third."}, "notes": ["BoltzTraP2 interpolated the bands from 296 k-points that symmetry leaves distinct, and misses further points near the edges by about 1 meV.", "Each mass is that of one parabolic band with as many electrons and the same conductivity or Seebeck coefficient.", "The values without an axis are for grains of all orientations side by side. In so low a symmetry the axes are the conductivity's principal ones, which are found anew at each doping and temperature.", "While one sign of carrier conducts, the coefficient depends on how the relaxation time changes with energy, and not on its length. The second set of values has scattering in proportion to the density of states, which in doped crystals missed measurements by more, nearly always falling short, and sometimes had the wrong sign.", "Doping only moves the Fermi level in the static crystal's bands, which is crude at 10²¹ per cm³. Phonon drag and polarons are left out, and whether the crystal can be so doped or so heated isn't calculated.", "The remaining notes are on the crystal's structure and ground state.", "The gap in r²SCAN is typically 20 to 30% too narrow, by our tests."], "caution": "Some of these results are doubtful; see the notes after them.", "values": {"net_doping_per_cm3": [1e+18, 1e+19, 1e+20, 1e+21], "seebeck_coefficient_microvolt_per_K": {"300 K": [-371, -184, -68, null], "600 K": [-477, -284, -140, null], "900 K": [-558, -363, -196, -71]}, "seebeck_coefficient_with_scattering_by_density_of_states_microvolt_per_K": {"300 K": [-321, -142, -10, null], "600 K": [-407, -214, -52, null], "900 K": [-462, -267, -96, -28]}, "seebeck_coefficient_by_axis_microvolt_per_K": {"best conducting": {"300 K": [-371, -184, -64, null], "600 K": [-472, -280, -130, null], "900 K": [-549, -355, -188, -80]}, "second": {"300 K": [-370, -183, -66, null], "600 K": [-473, -280, -133, null], "900 K": [-549, -355, -186, -72]}, "third": {"300 K": [-372, -185, -81, null], "600 K": [-491, -300, -162, null], "900 K": [-581, -387, -218, -60]}}, "conductivity_over_relaxation_time_1e18_per_ohm_m_s": {"300 K": [0.075, 0.74, 7.0, null], "600 K": [0.072, 0.72, 6.9, null], "900 K": [0.069, 0.69, 6.7, 57]}, "conductivity_over_relaxation_time_by_axis_1e18_per_ohm_m_s": {"best conducting": {"300 K": [0.09, 0.9, 8.3, null], "600 K": [0.086, 0.85, 7.8, null], "900 K": [0.08, 0.79, 7.4, 62]}, "second": {"300 K": [0.085, 0.84, 7.7, null], "600 K": [0.081, 0.8, 7.4, null], "900 K": [0.075, 0.75, 7.0, 56]}, "third": {"300 K": [0.049, 0.49, 4.9, null], "600 K": [0.05, 0.5, 5.3, null], "900 K": [0.053, 0.53, 5.5, 52]}}, "fermi_level_above_the_conduction_band_bottom_eV": {"300 K": [-0.04, 0.03, 0.19, null], "600 K": [-0.15, -0.02, 0.16, null], "900 K": [-0.28, -0.1, 0.12, 0.5]}, "conductivity_mass_in_electron_masses": {"300 K": [0.38, 0.38, 0.4, null], "600 K": [0.39, 0.39, 0.41, null], "900 K": [0.41, 0.41, 0.42, 0.5]}, "seebeck_mass_in_electron_masses": {"300 K": [0.38, 0.39, 0.51, null], "600 K": [0.44, 0.45, 0.59, null], "900 K": [0.55, 0.56, 0.66, 0.82]}, "highest_power_factor_over_relaxation_time_1e10_W_per_m_K2_s": {"300 K": 6.0, "600 K": 20, "900 K": 36}, "doping_at_that_power_factor_per_cm3": {"300 K": 3e+20, "600 K": 4e+20, "900 K": 4e+20}, "seebeck_coefficient_at_that_power_factor_microvolt_per_K": {"300 K": -53, "600 K": -90, "900 K": -116}, "with_a_coefficient_of_at_least_100_microvolt_per_K": {"highest_power_factor_over_relaxation_time_1e10_W_per_m_K2_s": {"300 K": 2.7, "600 K": 19}, "doping_at_that_power_factor_per_cm3": {"300 K": 2e+19, "600 K": 3e+20}, "seebeck_coefficient_at_that_power_factor_microvolt_per_K": {"300 K": -128, "600 K": -100}}, "gap_of_these_bands_eV": 3.43}, "structure": {"cell": {"a": 6.624, "b": 11.589, "c": 6.565, "beta": 108.44}, "sites": [["Mg", "4a", 0, 0.0877, 0], ["Be", "4a", 0.0024, 0.4167, 0.9946], ["Be", "4a", 0.4961, 0.2431, 0.9937], ["Se", "4a", 0.3549, 0.3986, 0.0964], ["Se", "4a", 0.3594, 0.2315, 0.6274], ["Se", "4a", 0.4054, 0.0803, 0.1305]], "relaxed_in": "r²SCAN", "starting_structure": "a calculated one from the Alexandria database"}, "ground_state": {"method": "r²SCAN", "program": "dft", "energy_above_hull_meV_per_atom": 51, "magnetic_order": "none"}, "notes_on_the_results": {"notes": ["The bands are r²SCAN's, corrected by a fit to HSE06's own levels at 40 k-points. Near the edges the fit misses a point that is left out of it by about 2 meV, on average.", "The bands have a gap of 3.43 eV, against a gap of 3.06 eV in r²SCAN with spin–orbit coupling.", "Within 0.3 eV of their bottom, the conduction bands have minima at the zone-boundary point k = (0, 1, 0) (one valley) and at the zone-boundary point k = (0.5, 0.5, −0.5) (2 valleys, 0.21 eV higher). Here k is in the reciprocal axes of the conventional cell. Valleys with a barrier of under 15 meV between them count as one.", "A null Seebeck coefficient at one doping is where the Fermi level would lie over 0.5 eV beyond the gap, which wasn't calculated.", "The highest power factor is sought among the dopings of 10¹⁷ to 10²¹ per cm³ that give the coefficient the carriers' own sign, and leave the Fermi level within 0.5 eV of the gap. At 300 and 600 K its coefficient is under 100 μV/K in size, so the carriers' own conduction of heat would leave a poor thermoelectric."]}, "run_times": {"this_property": ["r²SCAN+SOC single point with band energies, 5 runs (12 atoms, 36 k-points): from 12 s (bands at 10 k-points) to 38 s (bands at 82 k-points) on 16 vCPUs (AMD EPYC), summing to 2.5 min.", "Gaussian-process model of a hybrid's correction to the bands, 3 runs: 2 s each on 4 vCPUs (AMD EPYC), summing to 6 s.", "HSE06+SOC single point with band energies, 3 runs (12 atoms, 3×3×3 k-mesh, light settings): from 2.2 min (bands at 9 k-points) to 2.8 min (bands at 12 k-points) on 16 vCPUs (AMD EPYC), summing to 7.2 min.", "BoltzTraP2, band interpolation and Boltzmann transport (12 atoms, 16 bands, 296 irreducible k-points): 9 s on 4 vCPUs (AMD EPYC).", "BoltzTraP2, band interpolation and search for valleys (12 atoms, 16 bands, 296 irreducible k-points): 5 s on 4 vCPUs (AMD EPYC).", "Together these used 2.6 vCPU-hours."]}}